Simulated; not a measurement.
{"formula": "Zr3Pd4", "space_group": "R-3", "property": "Raman spectrum", "method": {"name": "harmonic modes at Γ, from force constants by perturbation theory in r²SCAN", "program": "The DFT code, with our own scripts for the modes and their symmetries", "known_error": "In our tests on 8 metals, half of 23 measured Raman lines were met within 2.1%, but three were 13 to 15% off."}, "notes": ["The lines' areas aren't calculated.", "The k-points can move a metal's low modes far: in our tests a denser mesh raised one by half in one metal, and made a large imaginary one real in another.", "Wavevectors q are in the reciprocal axes of the conventional cell."], "caution": "Some of these results are doubtful; see the notes after them.", "structure": {"cell": {"a": 12.562, "c": 5.549}, "sites": [["Zr", "18f", 0.0426, 0.2164, 0.2236], ["Pd", "3a", 0, 0, 0], ["Pd", "3b", 0, 0, 0.5], ["Pd", "18f", 0.054, 0.2695, 0.7078]], "relaxed_in": "r²SCAN", "starting_structure": "a calculated one from the Materials Project"}, "values": {"lines_allowed_by_symmetry": 12, "strongest_line_cm-1": null, "strongest_line_percent_of_area": null, "strongest_line_efficiency_1e-9_per_cm_per_sr": null, "total_efficiency_1e-9_per_cm_per_sr": null, "lines": [{"frequency_cm-1": 70, "symmetry": "Ag", "kinetic_energy_and_motion": "Pd 89%"}, {"frequency_cm-1": 83, "symmetry": "Eg", "kinetic_energy_and_motion": "Pd 76%, Zr 24%"}, {"frequency_cm-1": 100, "symmetry": "Eg", "kinetic_energy_and_motion": "Zr 54%, Pd 46%"}, {"frequency_cm-1": 106, "symmetry": "Ag", "kinetic_energy_and_motion": "Pd 62%, Zr 38%"}, {"frequency_cm-1": 128, "symmetry": "Eg", "kinetic_energy_and_motion": "Zr 53%, Pd 47%"}, {"frequency_cm-1": 139, "symmetry": "Ag", "kinetic_energy_and_motion": "Zr 56%, Pd 44%"}, {"frequency_cm-1": 144, "symmetry": "Ag", "kinetic_energy_and_motion": "Pd 58%, Zr 42%"}, {"frequency_cm-1": 154, "symmetry": "Eg", "kinetic_energy_and_motion": "Pd 56%, Zr 44%"}, {"frequency_cm-1": 170, "symmetry": "Eg", "kinetic_energy_and_motion": "Pd 67%, Zr 33%"}, {"frequency_cm-1": 185, "symmetry": "Eg", "kinetic_energy_and_motion": "Zr 93%"}, {"frequency_cm-1": 192, "symmetry": "Ag", "kinetic_energy_and_motion": "Zr 66%, Pd 34%"}, {"frequency_cm-1": 196, "symmetry": "Ag", "kinetic_energy_and_motion": "Zr 85%"}], "optical_modes_by_where_symmetry_allows_them": {"Raman": "6Ag + 6Eg", "infrared": "7Au + 7Eu"}}, "ground_state": {"method": "r²SCAN", "program": "dft", "energy_above_hull_meV_per_atom": 19, "magnetic_order": "none"}, "notes_on_the_results": {"notes": ["In r²SCAN the crystal has no gap, so any laser would be in resonance.", "Its harmonic spectrum, by frozen waves, leaves it unsettled whether any mode is imaginary. The lowest came out at 13i cm⁻¹ at q = (1, 0, 0)."]}, "run_times": {"this_property": ["r²SCAN DFPT Γ-point phonons with their ground state (14 atoms, 432 k-points): 38 min on 16 vCPUs (AMD EPYC)."]}}